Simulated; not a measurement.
{"formula": "Ba3TeO6", "space_group": "P2_1/c", "property": "dielectric response", "method": {"name": "r²SCAN perturbation theory, at 0 K", "program": "dft", "known_error": "In our tests against measurements, in r²SCAN, electronic permittivities of main-group and closed-shell compounds were typically 4% too high (65 crystals), and static ones under 20 were 4% off (85, mostly measured at room temperature)."}, "notes": ["The indices and the reflectance, at normal incidence, hold well below the gap and above the vibrations, and the polarisability is by Clausius and Mossotti's relation. A single permittivity is a mean over directions, and the single index and the reflectance follow from the mean electronic permittivity. The principal indices are listed lowest first, and the birefringence is their spread.", "Tensors have x along a and y in the plane of a and b, and a Born tensor is that of the atom at its site's listed position, with a row for each direction of the field. An element's sites are numbered in the structure's order.", "The listed frequencies are harmonic, at Γ and transverse, with each degenerate set given once. Stability away from Γ wasn't calculated.", "The values leave out spin–orbit coupling.", "The remaining notes are on the crystal's structure and ground state.", "The gap in r²SCAN is typically 20 to 30% too narrow, by our tests."], "caution": "The crystal's structure or ground state is in some doubt; see the notes after the results.", "values": {"static_permittivity": 16.1, "electronic_permittivity": 3.7, "ionic_permittivity": 12.4, "refractive_index": 1.92, "principal_refractive_indices": [1.912, 1.924, 1.931], "birefringence": 0.018, "reflectance_below_the_gap": 0.1, "electronic_polarisability_Å3_per_formula_unit": 19.3, "static_permittivity_tensor": [[15.2, 0, 0], [0, 16.8, 0], [0, 0, 16.3]], "electronic_permittivity_tensor": [[3.73, 0, 0], [0, 3.7, 0], [0, 0, 3.66]], "born_charges_e": [{"site": "Ba1", "mean": 2.96, "tensor": [[3.01, -0.15, 0.26], [0, 2.93, 0.06], [-0.08, 0.09, 2.94]]}, {"site": "Ba2", "mean": 2.68, "tensor": [[2.76, -0.12, -0.04], [-0.11, 2.7, 0], [0.03, 0.03, 2.58]]}, {"site": "Te", "mean": 5.13, "tensor": [[5.06, -0.1, -0.12], [-0.08, 5.15, -0.1], [-0.05, -0.07, 5.18]]}, {"site": "O1", "mean": -2.24, "tensor": [[-2.0, -0.08, -0.31], [-0.1, -1.79, 0.09], [-0.27, 0.07, -2.94]]}, {"site": "O2", "mean": -2.25, "tensor": [[-2.54, 0.56, 0.12], [0.54, -2.36, -0.04], [0.14, -0.08, -1.84]]}, {"site": "O3", "mean": -2.24, "tensor": [[-2.26, 0.51, 0.17], [0.55, -2.59, -0.2], [0.17, -0.24, -1.86]]}], "infrared_active_frequencies_cm-1": [60, 66, 76, 92, 92, 102, 106, 113, 114, 139, 140, 144, 157, 159, 165, 250, 254, 261, 270, 278, 297, 364, 368, 376, 382, 388, 439, 586, 588, 591, 595, 606, 611], "permittivity_that_each_adds": [0.01, 0.04, 0.18, 0.43, 0.3, 0.47, 1.09, 0.75, 1.03, 1.94, 1.6, 1.15, 0.14, 0.61, 0.03, 0.01, 0.0, 0.0, 0.0, 0.01, 0.0, 0.59, 0.6, 0.58, 0.06, 0.02, 0.0, 0.15, 0.18, 0.18, 0.07, 0.17, 0.02], "other_optical_frequencies_cm-1": [58, 70, 87, 90, 91, 97, 106, 117, 119, 130, 176, 186, 370, 385, 389, 392, 395, 428, 556, 566, 567, 633, 693, 695], "highest_polar_longitudinal_frequency_cm-1": 682}, "structure": {"cell": {"a": 6.24, "b": 6.228, "c": 10.688, "beta": 124.61}, "sites": [["Ba", "2a", 0, 0, 0], ["Ba", "4e", 0.261, 0.0271, 0.7519], ["Te", "2d", 0.5, 0, 0.5], ["O", "4e", 0.2069, 0.0246, 0.2887], ["O", "4e", 0.3008, 0.69, 0.0411], ["O", "4e", 0.3692, 0.2454, 0.5502]], "relaxed_in": "r²SCAN", "starting_structure": "a calculated one from the Alexandria database"}, "ground_state": {"method": "r²SCAN", "program": "dft", "energy_above_hull_meV_per_atom": 16, "magnetic_order": "none"}, "notes_on_the_results": {"notes": ["Of the 12.4 that the ions add to the mean permittivity, 1.94 comes from the vibration at 139 cm⁻¹ (kinetic energy 49% Ba, 28% O and 24% Te), 1.60 from that at 140 cm⁻¹ (51% Ba, 27% O and 22% Te) and 1.15 from that at 144 cm⁻¹ (68% Ba, 20% O and 12% Te). The lowest vibration that adds 0.1 or more is at 76 cm⁻¹ (95% Ba), and adds 0.18. The polar vibrations' mean frequency, weighted by what each adds and taken over inverse squares, is 135 cm⁻¹.", "The lowest optical vibration's kinetic energy is 70% Ba and 30% O, and the highest one's 100% O.", "The structure's symmetry forbids piezoelectricity.", "The remaining notes are on the crystal's structure and ground state.", "The crystal lies 16 meV per atom above another structure of this formula, one built by analogy with a form of Sr₃TeO₆, in space group P-1."]}, "run_times": {"this_property": ["r²SCAN DFPT Γ-point phonons, permittivity and Born charges with their ground state (20 atoms, 36 k-points, further k-points of its own for the field's response): 53 s on 16 vCPUs (Intel Xeon)."]}}